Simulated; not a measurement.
{"formula": "LaPdP", "space_group": "P6_3/mmc", "property": "electron–phonon coupling and superconductivity", "method": {"name": "Harmonic phonons and their coupling to the electrons by linear response in r²SCAN, without spin–orbit coupling, and then the isotropic Eliashberg equations, with an assumed μ* of 0.13, the conventional value (arXiv:cond-mat/9604124), which we take at the phonons' root mean square energy", "program": "dft", "known_error": "In our tests on 39 superconductors it gave 0.3 to 5.5 times the measured transition temperature, and typically 1.3 times, on 20 its λ was typically 1.5 times the value inferred from experiment, and a few metals that hardly superconduct, or don't, got transitions of up to 12 K."}, "notes": ["The mesh of phonons stands for a supercell 13 Å wide. The electrons' smearing of 0.4 eV, with which the phonons were calculated, can hide a weak charge-density wave. For the sums over the Fermi surface, the phonons and their coupling were interpolated onto a much denser mesh.", "A transition temperature of zero means that none was found down to 0.1 K."], "caution": "Some of these results are doubtful; see the notes after them.", "values": {"electron_phonon_coupling_lambda": 0.16, "lambda_by_the_element_that_moves": {"La": 0.05, "Pd": 0.03, "P": 0.08}, "three_lowest_branches_share_of_lambda_percent": 15, "most_strongly_coupled_share_of_the_zone_that_gives_half_of_lambda_percent": 10, "superconducting_temperature_K": 0.0, "superconducting_temperature_at_other_mu_star_K": {"0.10": 0, "0.16": 0}, "superconducting_temperature_anisotropic_K": 0.0, "sommerfeld_coefficient_with_phonon_enhancement_mJ_per_K2_per_mol_of_formula_units": 1.2, "states_of_both_spins_at_fermi_level_per_eV_per_atom": 0.15, "plasma_energy_eV": 1.7, "root_mean_square_fermi_speed_1e6_m_per_s": 0.4, "coupling_weighted_logarithmic_mean_phonon_energy_meV": 15, "coupling_weighted_root_mean_square_phonon_energy_meV": 19, "lambda_times_mean_square_phonon_energy_meV2": 56, "phonon_energy_below_which_half_of_lambda_lies_meV": 18, "highest_phonon_energy_meV": 40}, "structure": {"cell": {"a": 4.277, "c": 8.005}, "sites": [["La", "2a", 0, 0, 0], ["Pd", "2c", "1/3", "2/3", 0.25], ["P", "2d", "1/3", "2/3", 0.75]], "relaxed_in": "r²SCAN", "starting_structure": "a calculated one from the Materials Project"}, "ground_state": {"method": "r²SCAN", "program": "dft", "energy_above_hull_meV_per_atom": 0, "magnetic_order": "none"}, "notes_on_the_results": {"notes": ["The density of states is averaged over much less than 0.1 eV, and a mean over that range differs from it.", "With an eighth of the points on the mesh for the Fermi surface, λ comes out 2% lower. The full mesh's density of states is within 3% of the converged one. The phonons' own mesh wasn't refined. At q = (0.5, 0, 0) and q = (0.5, 0, 0.5) in the reciprocal axes of the cell that is given, where a distortion would double the primitive cell, the phonons are merely interpolated, so an instability there could be missed."]}, "run_times": {"this_property": ["r²SCAN single point, 2 runs (6 atoms): 5 s (81 k-points) and 13 s (1,008 k-points) on 4 vCPUs (Intel Xeon).", "r²SCAN relaxation (6 atoms, 405 k-points, 4 steps): 11 s on 4 vCPUs (Intel Xeon).", "r²SCAN DFPT electron–phonon coupling with its ground state, Boltzmann resistivity and Eliashberg equations (6 atoms, 486 k-points, 18-point q-mesh, 9,216-point fine k- and q-mesh): 13 min on 60 vCPUs (Intel Xeon).", "Together these used 13 vCPU-hours."]}}